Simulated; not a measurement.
{"formula": "Y6InSi2", "space_group": "Immm", "property": "relaxed structure and formation energy", "method": {"name": "r²SCAN", "program": "dft", "known_error": "On alloys and other crystals with few anions or none in our tests, it missed measured formation enthalpies by 0.05 eV per atom and volumes by 1.5% on average. Its competing phases and elements may have used any of our builds. Put on one zero, their energies agreed within 0.13 meV per atom in nine of ten, but about one magnetic run in fifty ended in another state."}, "notes": ["A learned potential took the relaxation's first steps, and DFT finished it. No distortion of lower symmetry was looked for, except any that an order of spins or orbitals brings, so the crystal may be unstable against one.", "The hull is built from a list of measured and predicted phases of these elements, in the same method. Most of those were relaxed by a learned potential and then loosely by DFT, which in a few left the potential's cell as it was.", "In our tests the cohesive energies of 22 transition metals missed by 0.4 eV per atom on average, and a compound carries its elements' errors in proportion.", "The states at the Fermi level are averaged over about 0.1 eV.", "A label such as Y1 counts that element's sites, in the structure's order.", "The formation energy is relative to hcp Y (ferromagnetic in r²SCAN, unlike the real metal; the moments lower that metal by about 40 meV per Y atom), tetragonal In and diamond Si.", "Our list of phases has no other structure of this formula, so none was compared."], "caution": "Some of these results are doubtful; see the notes after them.", "structure": {"cell": {"a": 9.545, "b": 9.712, "c": 10.349}, "sites": [["Y", "8l", 0, 0.2025, 0.2398], ["Y", "8m", 0.2982, 0, 0.3206], ["Y", "8n", 0.2767, 0.1827, 0], ["In", "2a", 0, 0, 0], ["In", "2c", 0.5, 0.5, 0], ["Si", "4g", 0, 0.3682, 0], ["Si", "4j", 0.5, 0, 0.1156]], "relaxed_in": "r²SCAN", "before_relaxation": {"source": "a calculated one from the Alexandria database", "space_group": "Immm", "cell": {"a": 9.532, "b": 9.684, "c": 10.355}, "sites": [["Y", "8l", 0, 0.2033, 0.2406], ["Y", "8m", 0.2977, 0, 0.3205], ["Y", "8n", 0.2772, 0.1843, 0], ["In", "2a", 0, 0, 0], ["In", "2c", 0.5, 0.5, 0], ["Si", "4g", 0, 0.3674, 0], ["Si", "4j", 0.5, 0, 0.1156]]}}, "values": {"formation_energy_eV_per_atom": -0.624, "energy_above_hull_meV_per_atom": 9, "cohesive_energy_eV_per_atom": 4.67, "band_gap_eV": 0.0, "states_at_fermi_level_per_eV_per_atom": 0.61, "unenhanced_sommerfeld_coefficient_mJ_per_K2_per_mol_of_atoms": 1.44, "density_g_per_cm3": 4.88, "volume_Å3_per_atom": 26.65, "magnetic_order": "ferromagnetic", "kind_of_order_is_decided_in_this_method": true, "net_moment_μB_per_formula_unit": 0.4, "dimensions_of_bonding": 3, "is_polar": false, "nearest_neighbours_Å": {"Si–Si": 2.39, "Y–Si": 2.87, "Y–In": 3.17}, "neighbours": {"Y1": "2 Si at 2.96 and 3.25 Å, 2 In at 3.17 and 3.33 Å and 8 Y at 3.53 to 3.63 Å", "Y2": "3 Si (1 at 2.87 and 2 at 2.97 Å), 1 In at 3.40 Å and 10 Y at 3.53 to 3.85 Å", "Y3": "3 Si (2 at 3.02 and 1 at 3.20 Å), 2 In at 3.18 and 3.75 Å and 9 Y at 3.55 to 3.77 Å", "In1": "8 Y (4 at 3.17 and 4 at 3.18 Å)", "In2": "12 Y (4 at 3.33, 4 at 3.40 and 4 at 3.75 Å) [icosahedron]", "Si1 and Si2": "1 Si at 2.39 to 2.56 Å and 8 Y at 2.87 to 3.25 Å"}, "shortest_distances_of_other_pairs_Å": {"In–Si": 3.58}, "lowest_mixture_of_other_formulas": [{"formula": "Y5InSi2", "space_group": "I4/mcm", "share_of_atoms": 0.889, "formation_energy_eV_per_atom": -0.712, "structure_is_from": "Alexandria"}, {"formula": "Y", "share_of_atoms": 0.111}], "energy_above_that_mixture_meV_per_atom": 9}, "notes_on_the_results": {"notes": ["The relaxed crystal is itself among the listed phases, one from Alexandria.", "DFT often gives a metal weak moments that the real one lacks, so this one's may not be real."]}, "run_times": {"relaxation_and_ground_state": ["The learned potential PET-MAD, first guess at the structure, which DFT may not use (18 atoms): 12 s on 4 vCPUs (AMD EPYC).", "r²SCAN single point, 2 runs (18 atoms): 20 s (96 k-points, light settings) and 34 s (3×3×3 k-mesh, spin-polarised) on 4 vCPUs (AMD EPYC).", "r²SCAN single point, 11 runs (18 atoms): from 11 s (192 k-points) to 66 s (96 k-points, spin-polarised, light settings) on 16 vCPUs (AMD EPYC), summing to 5.2 min.", "r²SCAN relaxation, 2 runs (18 atoms, 96 k-points): 17 s (5 steps) and 60 s (spin-polarised, 7 steps) on 16 vCPUs (AMD EPYC).", "r²SCAN single point with band energies (18 atoms, 192 k-points, bands at 107 k-points, spin-polarised): 65 s on 16 vCPUs (AMD EPYC).", "Together these used 2.1 vCPU-hours."]}}